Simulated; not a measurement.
{"formula": "DyIrIn", "space_group": "P-62m", "property": "Mössbauer parameters", "of": {"nucleus": "193Ir"}, "method": {"name": "r²SCAN", "program": "our DFT code", "known_error": "These runs use's own PAW data, which differ from the ground state's."}, "notes": ["Spin–orbit coupling is left out, which can move the gradients at and beside Ir and In. In our tests it moved some heavy elements' by next to nothing, and Bi's in Bi₂Se₃ by over half.", "The remaining notes are on the crystal's structure and ground state.", "Dy is calculated as trivalent, with its 4f electrons held in the core, so their moment and levels are left out. Its PAW file is pslibrary's, regenerated with an added f projector that was set by agreement with VASP.", "The ground state's values with spin–orbit coupling are our DFT code's without it, plus the changes that VASP finds in r²SCAN, since our DFT code can't add it with our PAW files that hold 4f electrons in the core."], "values": {"sites": {"Ir1": {"isomer_shift_mm_per_s": 0.53, "quadrupole_splitting_mm_per_s": 2.6, "Vzz_1e21_V_per_m2": 16.9, "asymmetry": 0, "Vzz_axis": "along c"}, "Ir2": {"isomer_shift_mm_per_s": 1.36, "quadrupole_splitting_mm_per_s": 4.12, "Vzz_1e21_V_per_m2": 26.7, "asymmetry": 0, "Vzz_axis": "along c"}}, "mean_isomer_shift_mm_per_s": 1.08}, "structure": {"cell": {"a": 7.446, "c": 3.95}, "sites": [["Dy", "3f", 0.4064, 0, 0], ["Ir", "1a", 0, 0, 0], ["Ir", "2d", "1/3", "2/3", 0.5], ["In", "3g", 0.7441, 0, 0.5]], "relaxed_in": "r²SCAN", "starting_structure": "a calculated one from the Materials Project"}, "ground_state": {"method": "r²SCAN", "program": "our DFT code", "energy_above_hull_meV_per_atom": 0, "magnetic_order_without_4f_moments": "none"}, "notes_on_the_results": {"notes": ["The parameters are for atoms at rest. Velocities are for the γ ray of 73 keV. The splitting has the sign of eQVzz, for the ground level's tabulated quadrupole moment Q of +751 mb (Stone, IAEA, INDC(NDS)-0833, 2021). A site's number counts its element's sites in the structure's order.", "By Löwdin's projections in our DFT code, Ir1's d orbitals hold 8.22 electrons, and dxy + dx²−y² − (dxz + dyz)/2 − dz² is +0.05, with z along the axis of Vzz; Ir2's d orbitals hold 8.23 electrons, and dxy + dx²−y² − (dxz + dyz)/2 − dz² is −0.05, with z along the axis of Vzz. These counts move charge from anions to cations, so they compare only between sites with like neighbours, and to about 0.03 electron. A positive imbalance makes Vzz more positive, but uneven p orbitals, which aren't counted, often outweigh it.", "The isomer shift is against Ir metal, from the density at the nucleus by a straight line that is fitted to the measured shifts of 7 sites. So few sites make the known error itself unsure, and five of them are complex ions, which we calculated in salts of our own choice. Any hyperfine field from the 4f moments of Dy is left out."]}, "run_times": {"this_property": ["Our DFT code, r²SCAN single point with electric field gradients (9 atoms, 2,541 k-points): 3.3 min on 4 vCPUs (Intel Xeon).", "Our DFT code, r²SCAN single point with electric field gradients on a coarser k-mesh as a check (9 atoms, 1,296 k-points): 38 s on 4 vCPUs (Intel Xeon).", "Our DFT code, r²SCAN single point (9 atoms, 637 k-points): 36 s on 4 vCPUs (AMD EPYC).", "Together these used 18 vCPU-minutes."]}}